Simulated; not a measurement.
{"formula": "Mg6Se5S", "space_group": "C2/m", "property": "surface energy and band edges", "of": {"face": "(1 3 1)", "termination": "Mg6Se5S, with Mg6Se5S at 2.71 Å beneath it as cut"}, "method": {"name": "r²SCAN on a slab, with HSE06 for the band edges that are marked so", "program": "dft", "known_error": "In our tests on ten faces, ionisation energies were on average 0.4 eV off in HSE06 and 0.8 in r²SCAN, and up to 1.1 and 1.7 too low (MgO), and seven faces' affinities 0.3 and 0.4 eV off on average, and up to 0.9 and 1.2; the surface energy is untested."}, "notes": ["The band edges are the crystal's own, and leave out the face's states in the gap.", "The cut breaks 11.3 Mg–Se (2.70 to 2.77 Å) and 2.3 Mg–S (2.66 Å) bonds per nm², for the two new faces together.", "The slab is bare and stoichiometric. A learned potential (PET-OMat) chose its cut and starting positions, from which r²SCAN relaxed it, with its middle held. A reconstruction may have been missed.", "The remaining notes are on the crystal's structure and ground state.", "The gap in r²SCAN is typically 20 to 30% too narrow, by our tests."], "structure": {"cell": {"a": 6.65, "b": 11.519, "c": 6.648, "beta": 109.47}, "sites": [["Mg", "4i", 0.2573, 0, 0.7463], ["Mg", "8j", 0.2447, 0.3375, 0.7469], ["Se", "2a", 0, 0, 0], ["Se", "4g", 0, 0.3331, 0], ["Se", "4h", 0, 0.1669, 0.5], ["S", "2d", 0, 0.5, 0.5]], "relaxed_in": "r²SCAN", "starting_structure": "a calculated one from the Alexandria database", "slab": {"atoms": 72, "thickness_A": 16.3, "surface_cell": {"a": 8.58, "b": 10.86, "gamma": 108.4}}}, "values": {"surface_energy_J_per_m2": 0.41, "ionisation_energy_eV": 5.3, "electron_affinity_eV": 2.72, "ionisation_energy_hse06_eV": 5.57, "electron_affinity_hse06_eV": 2.8, "gap_at_face_eV": 2.46, "empty_surface_states_below_conduction_bottom_eV": 0.12, "tensile_surface_stress_averaged_over_directions_N_per_m": 1.5, "outer_atoms_move_out_from_slab_middle_A": {"Mg": -0.14, "Se": 0.11, "S": -0.04}}, "ground_state": {"method": "r²SCAN", "program": "dft", "energy_above_hull_meV_per_atom": 16, "magnetic_order": "none"}, "run_times": {"this_property": ["The learned potential PET-OMat, first guess at the structure, which DFT may not use (12 atoms): 11 s on 4 vCPUs (AMD EPYC).", "The learned potential PET-OMat, screening and relaxations of candidate slabs, 3 runs (at most 128 atoms): from 32 s (1 face) to 6.0 min (17 faces) on 16 vCPUs (AMD EPYC), summing to 7.2 min.", "r²SCAN relaxation in a fixed cell, 6 runs (cell with vacuum): from 24 s (36 atoms, 6 k-points, 5 steps) to 70 s (72 atoms, 4 k-points, 4 steps) on 16 vCPUs (AMD EPYC), summing to 4.2 min.", "r²SCAN single point, 7 runs (cell with vacuum): from 19 s (48 atoms, 4 k-points) to 57 s (60 atoms, 8 k-points) on 16 vCPUs (AMD EPYC), summing to 3.4 min.", "r²SCAN single point, 5 runs: from 12 s (12 atoms, 54 k-points) to 58 s (48 atoms, 4 k-points, cell with vacuum) on 4 vCPUs (AMD EPYC), summing to 2.3 min.", "r²SCAN single point with band energies, 3 runs (cell with vacuum): from 75 s (72 atoms, 6 k-points, bands at 14 k-points) to 1.8 min (72 atoms, 6 k-points, bands at 17 k-points) on 16 vCPUs (AMD EPYC), summing to 4.4 min.", "r²SCAN single point with band energies (12 atoms, 36 k-points, bands at 1 k-point): 9 s on 4 vCPUs (AMD EPYC).", "HSE06 single point with band energies (12 atoms, 36 k-points, bands at 2 k-points): 25 s on 16 vCPUs (AMD EPYC).", "HSE06 single point, 2 runs (4 k-points, cell with vacuum): 16 min (36 atoms) and 1.9 h (48 atoms) on 16 vCPUs (AMD EPYC).", "HSE06 single point, unfinished (48 atoms, 4 k-points, cell with vacuum): 5.0 h on 16 vCPUs (AMD EPYC).", "Together these used 120 vCPU-hours.", "These runs were for 3 cuts of its faces together."]}}